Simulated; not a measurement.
{"formula": "K2LiLaBr6", "space_group": "P2_1/c", "property": "refractive index and optical absorption", "method": {"name": "r²SCAN+rVV10 by independent particles, moved to HSE06's gap, without excitons, local fields, phonons or spin–orbit coupling", "program": "dft", "known_error": "In our tests on 54 crystals with direct gaps over 1.2 eV, it missed the refractive index measured below the gap by 3% on average, while Abbe numbers were about a quarter too high, and absorption near the edge was often only half the measured."}, "notes": ["r²SCAN+rVV10 misplaces the f levels of La, so the transitions from or to them are unreliable.", "The onsets rest on HSE06's gap, which is too narrow in such halides, and leave out excitons, which lower a real edge and so take back part of that error. In our tests on five, that gap lay from 1.5 eV under the measured edge of absorption to 0.3 above it.", "The remaining notes are on the crystal's structure and ground state.", "The gap of a halide in r²SCAN+rVV10 is typically 25 to 35% too narrow, by our tests."], "caution": "Some of these results are doubtful; see the notes after them.", "values": {"refractive_index_at_long_wavelengths": 1.75, "electronic_permittivity": 3.07, "refractive_index_at_589_nm": 1.78, "birefringence_at_long_wavelengths": 0.006, "birefringence_at_589_nm": 0.006, "abbe_number": 35, "onset_of_direct_absorption_at_1_per_μm_eV": 5.8, "onset_above_band_gap_eV": 0.13, "onset_of_direct_absorption_at_10_per_μm_eV": 5.87, "direct_absorption_at_589_nm_per_μm": 0, "efficiency_of_an_ideal_solar_cell_0.5_μm_thick_by_direct_absorption_percent": 0.0}, "structure": {"cell": {"a": 7.432, "b": 7.95, "c": 12.992, "beta": 123.86}, "sites": [["K", "4e", 0.2165, 0.0837, 0.7465], ["Li", "2a", 0, 0, 0], ["La", "2d", 0.5, 0, 0.5], ["Br", "4e", 0.125, 0.2002, 0.4455], ["Br", "4e", 0.2534, 0.6876, 0.4478], ["Br", "4e", 0.3465, 0.0257, 0.2389]], "relaxed_in": "r²SCAN+rVV10", "starting_structure": "a calculated one from the Alexandria database"}, "ground_state": {"method": "r²SCAN+rVV10", "program": "dft", "energy_above_hull_meV_per_atom": 48, "magnetic_order": "none"}, "notes_on_the_results": {"notes": ["Every transition is moved up by 1.16 eV, which makes the least direct gap 5.73 eV, as in HSE06. The band gap in HSE06 is 5.66 eV, and without phonons nothing is absorbed between the two.", "The transition across r²SCAN+rVV10's least direct gap, at Γ, is forbidden or nearly so: its Kane energy 2|p|²/m is under 0.01 eV. The first transition at that point whose mean Kane energy is 1 eV or more lies 0.63 eV higher.", "The polarisations' onsets lie close together: their spread, from where one reaches 1 per μm to where all do, is 0.01 eV.", "Up to 13 eV, the mean ε₂, smoothed by 0.1 eV, has peaks of 1.3 at 6.0 eV, 5.0 at 6.6 eV, 4.3 at 8.5 eV and 4.9 at 9.3 eV.", "Spin–orbit coupling, which is left out, narrows the least direct gap by 0.17 eV, and may move the onsets by as much."]}, "run_times": {"this_property": ["HSE06 single point with band energies (20 atoms, 8 k-points, bands at 5 k-points): 29 s on 16 vCPUs (Intel Xeon).", "r²SCAN+rVV10 single point with independent-particle optics (20 atoms, 36 k-points, 209 bands, k·p interpolation between the k-points): 31 s on 16 vCPUs (Intel Xeon).", "r²SCAN+rVV10 single point with independent-particle optics (20 atoms, 36 k-points, 1 k-point for the optics, 84 empty bands): 33 s on 16 vCPUs (Intel Xeon).", "Together these used 25 vCPU-minutes."]}}